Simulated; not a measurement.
{"formula": "Ba2CaReO6", "space_group": "P-1", "property": "Bader charges", "method": {"name": "r²SCAN, with Bader's analysis of the density", "program": "our DFT code", "known_error": "In our tests on over 100 crystals, our DFT code's and VASP's mean charges of an element differed by 0.01 e in the median, and by about 0.3 e at most, in perchlorates, where our DFT code's match a calculation with all the electrons."}, "notes": ["A Bader charge is not an oxidation state: in a salt it's usually smaller, and in an alloy it also counts how the atoms share the space.", "Our own script averages the atoms' charges, and gives any maximum of the density on a bond between two like atoms of a non-metal or metalloid to those atoms.", "The values leave out spin–orbit coupling.", "The remaining notes are on the crystal's structure and ground state.", "The crystal's structure is within 0.1 Å of space group R-3.", "The ground state's two gaps alone don't show whether spin–orbit coupling has inverted the bands.", "The magnetic orders were compared without spin–orbit coupling, which is strong on Re, and can change which is lowest.", "r²SCAN can choose the wrong magnetic order, or give one to a crystal that really has none."], "caution": "The crystal's structure or ground state is in some doubt; see the notes after the results.", "values": {"mean_charges_e": {"Ba": 1.6, "Ca": 1.56, "Re": 2.85, "O": -1.27}, "mean_basin_volumes_Å3": {"Ba": 22.9, "Ca": 10.8, "Re": 9.1, "O": 13.5}}, "structure": {"cell": {"a": 5.902, "b": 5.903, "c": 5.905, "alpha": 60.42, "beta": 60.38, "gamma": 60.36}, "sites": [["Ba", "2i", 0.2501, 0.2501, 0.2503], ["Ca", "1a", 0, 0, 0], ["Re", "1h", 0.5, 0.5, 0.5], ["O", "2i", 0.2517, 0.2912, 0.7331], ["O", "2i", 0.2704, 0.7508, 0.7061], ["O", "2i", 0.2903, 0.7276, 0.2528]], "relaxed_in": "r²SCAN", "starting_structure": "a measured one from the Crystallography Open Database"}, "ground_state": {"method": "r²SCAN", "program": "our DFT code", "energy_above_hull_meV_per_atom": 0, "magnetic_order": "antiferromagnetic", "kind_of_order_is_decided_in_this_method": false}, "notes_on_the_results": {"notes": ["The remaining notes are on the crystal's structure and ground state.", "The crystal's relaxation began in space group I4/m with 10 atoms in the primitive cell, and didn't keep that symmetry.", "Without a U, the gap in r²SCAN of a compound with moments on an open d shell can be several times too narrow."]}, "run_times": {"this_property": ["Our DFT code, r²SCAN single point with Bader charges (20 atoms, 288 k-points, spin-polarised): 2.5 min on 16 vCPUs (AMD EPYC)."]}}